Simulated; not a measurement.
{"formula": "FeRuSi2", "space_group": "Pmma", "property": "electric field gradients and quadrupole couplings", "method": {"name": "r²SCAN", "program": "dft", "known_error": "In our tests on 74 crystals, 83 quadrupole couplings of various elements lay typically 10% from the measured ones, and within 25% four times in five, though small ones can be far off."}, "notes": ["The gradients are for atoms at rest. Vzz is the tensor's principal value of largest size. A coupling is the size of eQVzz/h, for the isotope's tabulated quadrupole moment Q (Stone, IAEA, INDC(NDS)-0833, 2021). A site's number counts its element's sites in the structure's order.", "The remaining notes are on the crystal's structure and ground state.", "r²SCAN puts the magnetic metals Cr, Fe and Co too low in energy beside many of their compounds, so one that has been made can seem unstable, most of all where that element is among its competing phases."], "caution": "Some of these results are doubtful; see the notes after them.", "values": {"sites": {"Fe": {"Vzz_1e21_V_per_m2": 1.86, "asymmetry": 0.38}, "Ru": {"Vzz_1e21_V_per_m2": -1.82, "asymmetry": 0.31, "Vzz_axis": "along b", "isotope": "101Ru", "quadrupole_coupling_size_MHz": 20.2, "highest_NQR_line_MHz": 5.96}, "Si1": {"Vzz_1e21_V_per_m2": -1.0, "asymmetry": 0.71}, "Si2": {"Vzz_1e21_V_per_m2": 1.36, "asymmetry": 0.66}}}, "structure": {"cell": {"a": 4.009, "b": 2.84, "c": 7.973}, "sites": [["Fe", "2e", 0.25, 0, 0.1192], ["Ru", "2e", 0.25, 0, 0.6309], ["Si", "2f", 0.25, 0.5, 0.3619], ["Si", "2f", 0.25, 0.5, 0.8857]], "relaxed_in": "r²SCAN", "starting_structure": "a calculated one from the Alexandria database"}, "ground_state": {"method": "r²SCAN", "program": "dft", "energy_above_hull_meV_per_atom": 62, "magnetic_order": "none"}, "notes_on_the_results": {"notes": ["By Löwdin's projections, Ru's d orbitals hold 7.62 electrons, and dxy + dx²−y² − (dxz + dyz)/2 − dz² is −0.01, with z along the axis of Vzz. These counts move charge from anions to cations, so they compare only between sites with like neighbours, and to about 0.03 electron. A positive imbalance makes Vzz more positive, but uneven p orbitals, which aren't counted, often outweigh it.", "At Fe, Si1 and Si2, a coarser mesh of k-points may change the gradient by up to a quarter, or by 0.04 × 10²¹ V/m² where it is small."]}, "run_times": {"this_property": ["r²SCAN single point with electric field gradients, 2 runs (8 atoms): 14 s (2,016 k-points) and 28 s (4,352 k-points) on 16 vCPUs (Intel Xeon).", "r²SCAN single point (8 atoms, 936 k-points): 31 s on 4 vCPUs (Intel Xeon).", "Together these used 13 vCPU-minutes."]}}